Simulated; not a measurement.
{"material": "amorphous SiO₂/largely crystalline HfO₂ with an oxide layer of 50% Ge and 50% V, at 3.6×10¹⁴ cations/cm²", "family": "thinner and thicker dipole layers between amorphous silica and largely crystalline hafnia", "design": {"dopant": "V", "codopant": "Ge", "share": 50, "cations": 4}, "added_cations_1e14_per_cm2": {"Ge": 1.81, "V": 1.81}, "method": "Learned potentials made this structure. NEP89 quenched the two films, and PET-MAD relaxed them, and then, with every mass set to 25 u, melted the middle of the stack at 5000 K, held it at 3200 K for 4.5 ps, cooled it to 1400 K in 9 ps and then to 100 K, and relaxed it. r²SCAN at 500 eV (PAW, Γ point, dipole correction) then relaxed it for up to 12 steps, towards 0.12 eV/Å. Atoms tagged 0 stayed where the potentials put them, and those tagged 2 moved as one body. The undoped stacks' and crystalline oxides' values were calculated beforehand in the DFT code, with the same PAW files. A threshold shift is the vacuum step of a blank, which is the same stack with a layer of HfO₂, less this stack's. The blank's layer has as many cations as this one. What HSE06 adds to the blank is taken from a blank with eight. No cell was tested for whether bonds still join the silica to the hafnia.", "check_against_measurements": "At this dose the method failed its check. With La, Al and Y, mean shifts from the blank were 0.165 V off, where predicting no shift gives 0.166, though the three came out in the measured order. From the stack with no layer, which wasn't the check's zero, they were 0.05 V off. The measured values were interpolated or scaled from other doses, and the other elements and quantities are unchecked at this one. No measured shift was compared for Ge. No measured shift was compared for V.", "limits": "There is no silicon channel, gate metal or fixed charge, and the layer was put at the interface by hand. The potentials have no explicit long-range electrostatics. PET-MAD's energies favour large dipoles more than r²SCAN's do, so it probably exaggerates differences between layers. The slab's free faces can set its gap. The melt's height is fixed by an assumed volume for each oxide, which the added thickness mostly repeats.", "note": "This is one small glass. Its step scatters from glass to glass by 0.6 to 1.2 V, depending on the layer, so only the mean of many is a prediction. A state's shares are as the DFT code divides it among the atoms, and another division would give other shares.", "zero_of_the_shifts": "The blank only adds HfO₂ to HfO₂, which should shift nothing, yet its vacuum step lies 0.21 ± 0.05 V from that of the stack with no layer, for an unknown cause. So the zero of these shifts is unsure by about that much, and those from the blank were mostly more negative than the measured ones. This layer's mean shift is negative from the blank and positive from the stack with no layer, so the calculation doesn't show which way it moves a threshold.", "threshold_shift_of_all_cells_V": {"mean": -0.14, "standard_error": 0.072, "cells": 121, "mean_from_the_stack_with_no_layer": 0.063}, "r2SCAN": {"vacuum_step_hafnia_less_silica_eV": -1.046, "slab_gap_eV": 2.033, "highest_filled_state_shares": {"O": 0.94, "Si": 0.0, "Hf": 0.04, "V": 0.02, "Ge": 0.0}, "lowest_empty_state_shares": {"O": 0.24, "Si": 0.01, "Hf": 0.03, "V": 0.71, "Ge": 0.0}, "threshold_shift_V": -0.55, "largest_force_left_eV_per_angstrom": 0.068, "dopants": {"Ge": {"effective_coordination_number": 3.97, "oxygen_bond_angstrom": 1.768, "share_of_its_oxygens_on_Si": 0.29, "share_of_its_oxygens_on_Hf": 0.57}, "V": {"effective_coordination_number": 3.92, "oxygen_bond_angstrom": 1.767, "share_of_its_oxygens_on_Si": 0.3, "share_of_its_oxygens_on_Hf": 0.7}}, "Si_O_Si_bridges": 43, "oxygens_on_one_Si": 10, "O_O_bonds": 0}, "structure_from_the_learned_potentials": {"cell_angstrom": [10.5, 10.5, 28.0], "elements": "O O Si O O O O O O Si Si O Si Si Si O O O Si O O O Si O O O Si Si O O Si O O O Si O Si O O Si O O O O O Si O Si O Si Si O O Si Si Si O O O O O Si O O O O Si Si O O O O Hf O O Hf Hf O O Hf O O O Hf O O O O O O O O O Hf O O O Hf Hf O O Hf O Hf O O Hf O Hf O Hf O O O Hf O Hf Hf O O O O O Hf Hf O Hf Hf Hf Hf O O O O O O Hf O O O O Hf O O O V O V O O Ge O O O O O Ge", "tags": "0111101110000010111110111110000101101110001000100110001101101110110101012112212111112221121122221122211112222121211112222211211211111122112222221111111111111", "positions_angstrom": [[4.499, 5.243, 8.105], [1.705, 2.999, 10.134], [5.192, 4.492, 11.766], [6.687, 8.184, 12.968], [2.683, 7.945, 15.646], [5.368, 9.921, 7.935], [0.492, 9.986, 16.903], [9.101, 0.116, 10.478], [9.538, 8.708, 12.395], [0.792, 3.009, 8.756], [7.914, 2.068, 6.482], [8.447, 5.785, 8.615], [2.76, 0.124, 5.741], [0.438, 2.083, 5.971], [7.906, 6.849, 9.719], [2.792, 8.955, 5.328], [2.153, 7.364, 11.345], [8.816, 8.179, 9.79], [10.055, 8.456, 13.955], [0.568, 9.731, 14.228], [3.618, 10.438, 17.252], [0.823, 3.657, 5.586], [2.201, 8.899, 10.746], [5.949, 1.195, 9.906], [7.885, 6.383, 11.284], [7.83, 2.034, 11.454], [1.419, 2.724, 11.768], [3.788, 9.513, 8.129], [1.086, 4.467, 8.037], [6.609, 2.054, 5.476], [2.963, 7.455, 6.159], [4.378, 6.893, 10.483], [4.731, 3.863, 5.851], [5.474, 2.945, 12.038], [5.196, 5.996, 9.406], [4.02, 1.155, 5.323], [3.504, 6.606, 11.835], [0.69, 9.152, 10.285], [2.656, 9.823, 11.964], [8.201, 5.135, 7.158], [9.337, 1.757, 5.728], [6.716, 5.608, 6.589], [0.045, 1.82, 11.842], [8.079, 3.522, 7.186], [2.84, 0.066, 7.36], [6.01, 0.874, 8.351], [6.401, 7.05, 9.112], [5.057, 2.26, 6.009], [9.622, 5.495, 6.388], [9.315, 1.694, 10.776], [6.238, 1.676, 11.411], [3.342, 8.028, 7.636], [1.396, 0.926, 5.281], [5.08, 5.308, 6.576], [3.549, 0.496, 12.558], [9.654, 9.136, 10.81], [7.493, 1.018, 7.672], [2.749, 1.851, 12.213], [3.622, 4.966, 11.936], [1.676, 6.366, 6.176], [5.703, 4.695, 10.239], [7.152, 6.659, 12.721], [9.785, 2.638, 9.51], [4.261, 6.503, 5.778], [3.295, 9.42, 9.662], [5.867, 4.154, 15.044], [0.707, 5.04, 6.525], [0.552, 0.322, 15.414], [0.707, 1.94, 7.553], [1.12, 3.939, 12.814], [5.08, 1.998, 7.622], [5.275, 0.487, 12.205], [9.1, 4.654, 21.18], [5.599, 10.38, 19.019], [4.298, 5.749, 16.642], [3.849, 2.067, 22.285], [7.349, 2.068, 22.287], [1.989, 2.007, 18.647], [5.598, 6.016, 22.66], [8.863, 8.866, 17.259], [1.88, 9.934, 19.155], [4.131, 8.078, 18.147], [9.194, 2.053, 18.606], [7.372, 1.271, 18.543], [0.345, 8.791, 20.904], [9.102, 3.212, 22.709], [3.848, 8.79, 20.901], [5.406, 0.373, 15.753], [2.753, 5.536, 14.648], [3.853, 6.068, 20.702], [7.401, 0.634, 14.133], [7.448, 10.315, 17.104], [7.343, 8.789, 20.902], [9.093, 9.903, 21.187], [7.347, 6.07, 20.702], [9.094, 0.768, 22.66], [2.173, 4.818, 19.031], [0.37, 5.553, 18.252], [5.596, 9.906, 21.19], [7.353, 3.54, 20.894], [2.098, 3.209, 22.703], [0.318, 0.96, 18.672], [5.693, 2.489, 18.712], [5.593, 3.874, 17.029], [9.111, 4.835, 19.076], [0.349, 6.07, 20.7], [5.601, 4.656, 21.178], [5.597, 0.771, 22.666], [0.346, 7.313, 22.29], [9.23, 9.951, 19.008], [3.847, 7.314, 22.29], [4.106, 2.367, 14.356], [9.093, 8.458, 22.714], [5.616, 5.183, 18.833], [0.853, 5.178, 14.415], [7.047, 7.924, 17.805], [7.615, 6.111, 18.526], [0.347, 2.067, 22.284], [2.096, 6.014, 22.656], [3.851, 3.538, 20.892], [2.097, 0.768, 22.657], [0.345, 0.819, 20.701], [7.428, 5.146, 16.768], [5.551, 9.332, 17.223], [7.343, 7.314, 22.291], [9.047, 8.569, 15.245], [2.298, 8.904, 17.555], [2.096, 9.901, 21.185], [5.891, 9.755, 14.034], [3.668, 6.154, 18.543], [0.396, 4.986, 16.346], [9.734, 1.244, 15.598], [1.76, 7.083, 18.127], [9.453, 7.091, 18.018], [3.855, 0.819, 20.703], [2.097, 8.457, 22.713], [3.879, 1.399, 18.656], [8.041, 6.094, 14.006], [7.344, 0.82, 20.704], [0.349, 3.539, 20.89], [5.594, 8.461, 22.719], [2.101, 4.653, 21.178], [9.097, 6.016, 22.658], [5.6, 3.214, 22.705], [3.952, 7.269, 13.276], [3.79, 1.307, 15.468], [0.286, 6.995, 13.968], [3.793, 6.874, 15.075], [1.921, 1.17, 15.424], [5.312, 8.247, 15.41], [7.482, 4.756, 14.991], [5.964, 5.538, 12.717], [7.176, 2.364, 16.663], [4.028, 2.544, 16.855], [8.569, 3.432, 14.564], [3.829, 10.364, 14.032], [8.094, 1.821, 15.221]]}, "structure_after_r2SCAN": {"cell_angstrom": [10.5, 10.5, 28.0], "elements": "O O Si O O O O O O Si Si O Si Si Si O O O Si O O O Si O O O Si Si O O Si O O O Si O Si O O Si O O O O O Si O Si O Si Si O O Si Si Si O O O O O Si O O O O Si Si O O O O Hf O O Hf Hf O O Hf O O O Hf O O O O O O O O O Hf O O O Hf Hf O O Hf O Hf O O Hf O Hf O Hf O O O Hf O Hf Hf O O O O O Hf Hf O Hf Hf Hf Hf O O O O O O Hf O O O O Hf O O O V O V O O Ge O O O O O Ge", "tags": "0111101110000010111110111110000101101110001000100110001101101110110101012112212111112221121122221122211112222121211112222211211211111122112222221111111111111", "positions_angstrom": [[4.499, 5.243, 8.105], [1.769, 2.936, 10.067], [5.276, 4.532, 11.697], [6.833, 8.202, 12.814], [2.841, 7.92, 15.441], [5.368, 9.921, 7.935], [0.711, 9.941, 16.679], [9.152, 0.147, 10.374], [9.651, 8.705, 12.237], [0.792, 3.009, 8.756], [7.914, 2.068, 6.482], [8.447, 5.785, 8.615], [2.76, 0.124, 5.741], [0.438, 2.083, 5.971], [7.929, 6.904, 9.645], [2.792, 8.955, 5.328], [2.184, 7.358, 11.253], [8.838, 8.232, 9.667], [10.235, 8.445, 13.76], [0.772, 9.701, 14.017], [3.834, 10.381, 17.033], [0.823, 3.657, 5.586], [2.227, 8.903, 10.695], [5.985, 1.21, 9.89], [7.969, 6.395, 11.181], [7.887, 2.047, 11.415], [1.492, 2.664, 11.69], [3.788, 9.513, 8.129], [1.086, 4.467, 8.037], [6.609, 2.054, 5.476], [2.963, 7.455, 6.159], [4.424, 6.947, 10.385], [4.731, 3.863, 5.851], [5.541, 2.984, 11.954], [5.249, 6.032, 9.348], [4.02, 1.155, 5.323], [3.56, 6.633, 11.722], [0.749, 9.171, 10.144], [2.671, 9.799, 11.937], [8.201, 5.135, 7.158], [9.337, 1.757, 5.728], [6.716, 5.608, 6.589], [0.111, 1.777, 11.787], [8.079, 3.522, 7.186], [2.84, 0.066, 7.36], [6.01, 0.874, 8.351], [6.429, 7.111, 9.031], [5.057, 2.26, 6.009], [9.622, 5.495, 6.388], [9.359, 1.708, 10.744], [6.297, 1.7, 11.378], [3.342, 8.028, 7.636], [1.396, 0.926, 5.281], [5.08, 5.308, 6.576], [3.61, 0.454, 12.5], [9.714, 9.166, 10.668], [7.493, 1.018, 7.672], [2.817, 1.805, 12.139], [3.706, 4.998, 11.82], [1.676, 6.366, 6.176], [5.815, 4.763, 10.183], [7.261, 6.666, 12.616], [9.804, 2.699, 9.512], [4.261, 6.503, 5.778], [3.354, 9.447, 9.665], [6.102, 4.014, 14.84], [0.707, 5.04, 6.525], [0.756, 0.286, 15.203], [0.707, 1.94, 7.553], [1.227, 3.908, 12.691], [5.08, 1.998, 7.622], [5.329, 0.496, 12.137], [9.348, 4.58, 20.935], [5.839, 10.305, 18.791], [4.526, 5.733, 16.389], [4.096, 1.993, 22.041], [7.596, 1.994, 22.043], [2.246, 1.95, 18.457], [5.845, 5.942, 22.416], [9.082, 8.812, 17.045], [2.101, 9.875, 18.923], [4.349, 8.025, 17.936], [9.449, 1.999, 18.371], [7.646, 1.18, 18.311], [0.592, 8.716, 20.659], [9.349, 3.137, 22.465], [4.096, 8.715, 20.656], [5.621, 0.363, 15.572], [2.911, 5.533, 14.449], [4.1, 5.994, 20.457], [7.569, 0.626, 13.892], [7.668, 10.243, 16.852], [7.59, 8.714, 20.658], [9.341, 9.828, 20.942], [7.594, 5.995, 20.457], [9.342, 0.694, 22.415], [2.42, 4.757, 18.79], [0.607, 5.514, 18.066], [5.844, 9.832, 20.946], [7.6, 3.465, 20.649], [2.345, 3.135, 22.459], [0.576, 0.919, 18.436], [5.962, 2.401, 18.498], [5.849, 3.77, 16.824], [9.346, 4.775, 18.84], [0.596, 5.996, 20.456], [5.849, 4.582, 20.934], [5.845, 0.697, 22.422], [0.593, 7.239, 22.046], [9.443, 9.916, 18.771], [4.094, 7.24, 22.045], [4.281, 2.309, 14.162], [9.34, 8.383, 22.47], [5.847, 5.101, 18.59], [1.006, 5.171, 14.248], [7.274, 7.863, 17.586], [7.853, 6.054, 18.292], [0.594, 1.992, 22.039], [2.344, 5.94, 22.412], [4.098, 3.464, 20.647], [2.344, 0.693, 22.412], [0.592, 0.745, 20.456], [7.654, 5.087, 16.544], [5.777, 9.258, 17.012], [7.591, 7.239, 22.046], [9.234, 8.555, 15.042], [2.518, 8.842, 17.34], [2.344, 9.827, 20.94], [6.034, 9.754, 13.86], [3.907, 6.093, 18.304], [0.602, 4.943, 16.164], [9.933, 1.194, 15.359], [1.995, 7.03, 17.926], [9.677, 7.038, 17.799], [4.102, 0.745, 20.458], [2.344, 8.383, 22.468], [4.133, 1.332, 18.44], [8.192, 6.088, 13.852], [7.592, 0.745, 20.459], [0.596, 3.465, 20.645], [5.841, 8.386, 22.474], [2.348, 4.579, 20.934], [9.345, 5.942, 22.414], [5.847, 3.139, 22.46], [4.088, 7.316, 13.109], [3.978, 1.266, 15.3], [0.453, 6.983, 13.779], [3.965, 6.853, 14.891], [2.101, 1.17, 15.25], [5.484, 8.212, 15.214], [7.687, 4.696, 14.781], [6.054, 5.565, 12.661], [7.438, 2.298, 16.449], [4.238, 2.508, 16.671], [8.789, 3.4, 14.322], [3.935, 10.286, 13.951], [8.308, 1.786, 14.974]]}, "run_times": ["melt and quench of 2 cells with the learned potential PET-MAD, 64 runs (157 atoms): 1,964 to 4,456 s each on 4 vCPUs (AMD EPYC, Intel Xeon).", "r²SCAN relaxation, 128 runs (157 atoms): 90 to 927 s each on 16 vCPUs (AMD EPYC, Intel Xeon).", "HSE06 single point, 4 runs (157 atoms): 409 to 701 s each on 16 vCPUs (AMD EPYC)."]}